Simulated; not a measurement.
{"formula": "RbAmTe4", "space_group": "P4/nbm", "property": "plasma frequency and Fermi velocity", "method": {"name": "r²SCAN+rVV10", "program": "The DFT code and BoltzTraP2 26.3.1", "known_error": "In our tests on 28 metals, its plasma frequencies missed the measured ones by 13% in the median and were mostly too high, most of all in the magnets Fe and FeSn, at 1.7 and 2.6 times the measured."}, "notes": ["BoltzTraP2 interpolated the bands from 228 irreducible k-points. The sums over the Fermi surface are at 300 K, without spin–orbit coupling. The plasma frequency is Drude's, unscreened. All electrons are taken to have one mean free path λ, which isn't calculated. Correlations that make electrons heavier are left out.", "In reality an actinide's 5f bands are much changed by spin–orbit coupling and by correlation, which are left out, so these figures are only a rough guide wherever those bands reach the Fermi level.", "These are the figures of the magnetic order that is given, and can change much with that order.", "The remaining notes are on the crystal's structure and ground state.", "Nearly all the compounds of Am from which the hull is built are copies of like elements' compounds, so a missing competing phase is likelier than usual.", "A partly filled 5f shell has several states in r²SCAN, and a calculation can end in one that is up to 0.1 eV per atom above the lowest, with another gap and another ranking of the magnetic orders. In our tests, r²SCAN's volumes for metals with moments on americium ran from 4 to 15% too large. In our tests against measurement, r²SCAN bound trivalent americium too weakly, by about 0.8 eV for each Am atom, and tetravalent by 0.4. So it can make americium divalent where it really isn't.", "The ground state's moments on americium are the spins alone, without the orbital moments that spin–orbit coupling brings. In trivalent americium, the usual kind, the orbital moment cancels the spin, so americium may really have no moment.", "DFT can miss strong correlation in the 5f bands of americium, so the real states at the Fermi level may be quite different.", "r²SCAN+rVV10 can give a metal moments that are too large, or that the real one lacks, and can choose the wrong order."], "caution": "Some of these results are doubtful; see the notes after them.", "structure": {"origin_choice": 2, "cell": {"a": 6.822, "c": 9.26}, "sites": [["Rb", "2a", 0.25, 0.25, 0], ["Am", "2b", 0.25, 0.25, 0.5], ["Te", "8m", 0.1053, 0.8947, 0.2886]], "relaxed_in": "r²SCAN+rVV10", "starting_structure": "a guess, made by putting other elements into another crystal's structure, with its cell estimated from like compounds, by learned potentials and a fit to DFT's volumes"}, "values": {"plasma_frequency_eV": 1.55, "rms_fermi_velocity_1e5_m_per_s": 2.56, "resistivity_times_mean_free_path_1e-16_ohm_m2": 69.6, "lowest_plasma_frequency_eV": 0.14, "highest_plasma_frequency_eV": 1.89, "resistivity_times_mean_free_path_along_best_axis_1e-16_ohm_m2": 47.2, "resistivity_times_mean_free_path_along_worst_axis_1e-16_ohm_m2": null, "spin_polarisation_of_current_percent": -18}, "ground_state": {"method": "r²SCAN+rVV10", "program": "dft", "energy_above_hull_meV_per_atom": 4, "magnetic_order": "ferromagnetic", "kind_of_order_is_decided_in_this_method": false}, "notes_on_the_results": {"notes": ["The plasma frequency is 1.89 eV in the ab plane and 0.14 along c, with a root mean square of 1.55.", "The resistivity times λ is 47.2 × 10⁻¹⁶ Ω m² in the ab plane and 1300 along c, with a harmonic mean of 69.6. A product of over 999 isn't given as a value, since it is only rough, and the k-mesh's noise can make it far too low.", "The mean plasma frequency is 0.99 eV for the majority spin and 1.19 eV for the minority spin, which add in squares. In these sums the two spins have 0.42 and 0.08 states per eV and atom, with root-mean-square velocities of 1.80 and 4.84 × 10⁵ m/s. With one relaxation time, the current's spin polarisation is 18%, in favour of the minority spin.", "A plasma frequency under 0.2 eV may be mostly the k-mesh's noise.", "The remaining notes are on the crystal's structure and ground state.", "The magnetic order is undecided, since the lowest states are too close to rank with confidence.", "Spin–orbit coupling takes the ground state's density of states at the Fermi level from 0.47 to 0.81 per eV per atom. So large a change may come from a sharp peak, and is then unreliable."]}, "run_times": {"this_property": ["r²SCAN+rVV10 single point with band energies, 5 runs (12 atoms, 200 k-points, spin-polarised): from 2.3 min (bands at 42 k-points) to 4.3 min (bands at 320 k-points) on 16 vCPUs (Intel Xeon), summing to 15 min.", "BoltzTraP2, band interpolation and Boltzmann transport, 3 runs (12 atoms, 14 bands): from 4 s (42 irreducible k-points) to 6 s (228 irreducible k-points) on 4 vCPUs (AMD EPYC), summing to 14 s.", "Together these used 4.0 vCPU-hours."]}}